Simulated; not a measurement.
{"formula": "Bi2ZnB2O7", "space_group": "Pba2", "property": "the elastic constants, and the bulk, shear and Young's moduli", "method": {"name": "small strains, starting from the crystal as relaxed in revPBE", "program": "our DFT code", "run_in": "revPBE", "as_run": ["Our DFT code strained the relaxed crystal, in revPBE."], "in_general": "The cell is strained slightly along each independent direction, its atoms are relaxed, and the elastic constants are read from the stresses, in the ground state's own method and magnetic order. The moduli are Hill's means for a dense polycrystal at 0 K. They say how a perfect crystal gives at first, and nothing of when it yields or breaks. Our DFT code, VASP or ABINIT gives the forces and stresses, and our own scripts fit the constants to them. Outside our DFT code they also relax the atoms, and they correct VASP's stress for its cutoff."}, "notes": ["Our DFT code strained the relaxed crystal, in revPBE."], "values": {"bulk_modulus_in_GPa": 76, "shear_modulus_in_GPa": 42, "Young's_modulus_in_GPa": 105}, "structure": {"cell": {"a": 11.056, "b": 11.264, "c": 4.989}, "sites": [["Bi", "4c", 0.0191, 0.1907, 0.0012], ["Bi", "4c", 0.181, 0.5366, 0], ["Zn", "4c", 0.2435, 0.2623, 0.5103], ["B", "4c", 0.0134, 0.6261, 0.4556], ["B", "4c", 0.1151, 0.9801, 0.4943], ["O", "2a", 0, 0, 0.6159], ["O", "2b", 0, 0.5, 0.3648], ["O", "4c", 0.0198, 0.6405, 0.7488], ["O", "4c", 0.088, 0.3014, 0.3313], ["O", "4c", 0.1277, 0.6729, 0.3146], ["O", "4c", 0.1354, 0.0233, 0.2418], ["O", "4c", 0.1955, 0.9168, 0.645], ["O", "4c", 0.2018, 0.1781, 0.8439]], "relaxed_in": "revPBE", "starting_structure": "a measured one from the Crystallography Open Database"}, "notes_on_the_results": {"notes": ["Elastic constants in GPa (atoms relaxed under strains of about 1%, x along a and y in the plane of a and b): C₁₁ = 139, C₁₂ = 42.0, C₁₃ = 49.0, C₂₂ = 103, C₂₃ = 61.8, C₃₃ = 148, C₄₄ = 44.5, C₅₅ = 45.9, C₆₆ = 42.3.", "A polycrystal, by Hill's mean: bulk modulus 76.0 GPa, shear modulus 41.6 GPa, Young's modulus 105 GPa, Poisson's ratio 0.27."]}, "run_times": {"this_calculation": ["Our DFT code, revPBE relaxation in a fixed cell for the elastic constants, 7 runs (48 atoms, 32 k-points): from 42 s (3 steps) to 8.8 min (11 steps) on 16 vCPUs, summing to 37 min."]}}